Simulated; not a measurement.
{"formula": "CuOsCl6", "space_group": "C2/m", "property": "refractive index and optical absorption", "method": {"name": "r²SCAN+rVV10 by independent particles, moved to HSE06's gap, without excitons, local fields, phonons or spin–orbit coupling", "program": "dft", "known_error": "We have no test on magnets, and in our tests on 54 other crystals with direct gaps over 1.2 eV, it missed the refractive index measured below the gap by 3% on average."}, "notes": ["Spin–orbit coupling, which is left out, may change the gap and this spectrum.", "The onsets share the error of HSE06's gap. In our tests on 44 magnetic insulators of 3d metals, HSE06 missed the measured gap, mostly an edge of absorption, by 0.7 eV on average, and was usually too wide.", "The remaining notes are on the crystal's structure and ground state.", "r²SCAN binds monovalent Cu in halides too weakly against divalent Cu and the metal, by 0.3 to 0.5 eV for each Cu atom in our tests against measurement. So it makes the real CuCl, CuBr and CuI unstable, and halides with less Cu too stable.", "Without a U, the gap in r²SCAN+rVV10 of a compound with moments on an open d shell can be several times too narrow.", "The magnetic orders were compared without spin–orbit coupling, which is strong on Os, and can change which is lowest.", "r²SCAN+rVV10 can choose the wrong magnetic order, or give one to a crystal that really has none."], "caution": "Some of these results are doubtful; see the notes after them.", "structure": {"cell": {"a": 6.199, "b": 10.271, "c": 6.85, "beta": 123.39}, "sites": [["Cu", "2a", 0, 0, 0], ["Os", "2c", 0, 0, 0.5], ["Cl", "4i", 0.439, 0, 0.7206], ["Cl", "8j", -0.0025, 0.1525, 0.7574]], "relaxed_in": "r²SCAN+rVV10", "starting_structure": "a calculated one from the Alexandria database"}, "values": {"refractive_index_at_long_wavelengths": 2.17, "electronic_permittivity": 4.7, "refractive_index_at_589_nm": 2.29, "refractive_index_at_589_nm_by_polarisation": {"at 11° from b": 2.09, "at 7° from c": 2.3, "at 39° from a": 2.47}, "birefringence_at_long_wavelengths": 0.186, "birefringence_at_589_nm": 0.387, "abbe_number": null, "onset_of_direct_absorption_at_1_per_μm_eV": 1.76, "onset_above_band_gap_eV": 0.0, "onset_of_direct_absorption_at_10_per_μm_eV": 2.95, "direct_absorption_at_589_nm_per_μm": 0.96, "efficiency_of_an_ideal_solar_cell_0.5_μm_thick_by_direct_absorption_percent": 23.4}, "ground_state": {"method": "r²SCAN+rVV10", "program": "dft", "energy_above_hull_meV_per_atom": 12, "magnetic_order": "antiferromagnetic"}, "notes_on_the_results": {"notes": ["Every transition is moved up by 1.57 eV, which makes the least direct gap 1.76 eV, as in HSE06. That is also its band gap.", "The transition across r²SCAN+rVV10's least direct gap is forbidden or nearly so: its Kane energy 2|p|²/m is under 0.01 eV. The first transition at that point whose mean Kane energy is 1 eV or more lies 2.79 eV higher.", "Some polarisation reaches 1 per μm at 1.76 eV, and at 2.41 eV all of them do, a spread of 0.64 eV. The first polarisation lies at 11° from b and the last at 60° from a, 63° apart.", "Up to 9 eV, the mean ε₂, smoothed by 0.1 eV, has 5 peaks, of which the lowest in energy and the most prominent are 0.99 at 2.4 eV, 3.5 at 3.1 eV, 4.9 at 4.5 eV and 3.8 at 6.3 eV.", "Light of 589 nm lies above the direct gap, so the index there is the real part of a complex one, which we haven't tested and which can change fast with the wavelength. The mean index rises by 0.0533 from 656 to 486 nm, for an Abbe number of 24.3, which doesn't count, since the crystal absorbs at or near those wavelengths.", "Sunlight (AM1.5G) offers 20.8 mA/cm² above the band gap of 1.76 eV, of which a film 500 nm thick on a mirror, with no reflection at its front, absorbs 17.5. With only the radiative loss of a perfect absorber with that gap, a film's efficiency would be 23.4%. That is as uncertain as the absorption near the edge.", "The shift exceeds the gap that it corrects, so the strength of the absorption near the edge is uncertain. Where that absorption is strong, the index is uncertain too, even at long wavelengths. In a magnet one shift for all transitions is crude, and those within an ion's own shell, which colour many such crystals, are missing. Its magnetic order, with its orbitals, has less symmetry than the given structure, and so adds to any difference between polarisations. Domains, or warmth, would average that part out. Local fields would lower the index and the absorption most for light polarised perpendicular to its chains. If p, d or f levels of Os form a band edge, spin–orbit coupling mixes them, which can brighten a weak or forbidden transition, though not one that parity forbids, and can shrink the spread between polarisations."]}, "run_times": {"this_property": ["HSE06 single point with band energies (16 atoms, 18 k-points, bands at 9 k-points, spin-polarised): 54 s on 16 vCPUs (Intel Xeon).", "r²SCAN+rVV10 single point with independent-particle optics (16 atoms, 108 k-points, 155 bands, k·p interpolation between the k-points, spin-polarised): 93 s on 16 vCPUs (Intel Xeon).", "r²SCAN+rVV10 single point with independent-particle optics (16 atoms, 108 k-points, 1 k-point for the optics, 31 empty bands, spin-polarised): 51 s on 16 vCPUs (Intel Xeon).", "Together these used 53 vCPU-minutes."]}}